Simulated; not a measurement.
{"formula": "ZrRh3", "space_group": "Pm-3m", "property": "the elastic constants, and the bulk, shear and Young's moduli", "method": {"name": "small strains, starting from the crystal as relaxed in vdW-DF-cx", "program": "VASP 6.6.1", "run_in": "vdW-DF-cx", "as_run": ["VASP strained the relaxed crystal, in vdW-DF-cx."], "in_general": "The cell is strained slightly along each independent direction, its atoms are relaxed, and the elastic constants are read from the stresses, in the ground state's own method and magnetic order. The moduli are Hill's means for a dense polycrystal at 0 K. They say how a perfect crystal gives at first, and nothing of when it yields or breaks. Our DFT code, VASP or ABINIT gives the forces and stresses, and our own scripts fit the constants to them. Outside our DFT code they also relax the atoms, and they correct VASP's stress for its cutoff."}, "notes": ["VASP strained the relaxed crystal, in vdW-DF-cx."], "values": {"bulk_modulus_in_GPa": 236, "shear_modulus_in_GPa": 125, "Young's_modulus_in_GPa": 318}, "structure": {"cell": {"a": 3.912}, "sites": [["Zr", "1a", 0, 0, 0], ["Rh", "3c", 0, 0.5, 0.5]], "relaxed_in": "vdW-DF-cx", "starting_structure": "a measured one from the Crystallography Open Database"}, "notes_on_the_results": {"notes": ["Elastic constants in GPa (atoms relaxed under strains of about 2%): C₁₁ = 352, C₁₂ = 178, C₄₄ = 159.", "A polycrystal, by Hill's mean: bulk modulus 236 GPa, shear modulus 125 GPa, Young's modulus 318 GPa, Poisson's ratio 0.28."]}, "run_times": {"this_calculation": ["The learned potential PET-OMat, finite-difference Hessian to precondition DFT's relaxation, 2 runs (4 atoms): 1 s each on 4 vCPUs (Intel Xeon).", "VASP, vdW-DF-cx relaxation in a fixed cell for the elastic constants, 2 runs (4 atoms, 19×19×19 k-mesh, 1 step): 5.5 to 5.9 min each on 16 vCPUs (AMD EPYC).", "Together these used 3.1 vCPU-hours."]}}